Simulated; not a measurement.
{"formula": "Ba5V5O14", "space_group": "C2/m", "property": "core-level shift in X-ray photoemission", "of": {"line": "Ba 3d", "reference": "barium, in space group 229"}, "method": {"name": "r²SCAN without a U or spin–orbit coupling, with a core electron taken out of one atom in a supercell of 72 atoms, and the valence electrons relaxed (ΔSCF). Our own script subtracts the reference crystal's result", "program": "VASP 6.6.1, with our DFT code and pydefect 0.10.1 for a charged supercell's images", "known_error": "Our only tests on magnets were ten lines of Fe, Co, Ni, NiO, Co₃Sn₂S₂, CuBi₂O₄ and VN (to which r²SCAN gives moments), of which divalent Cu's lay 1.5 eV below the measured one, and the others from 0.7 below to 0.4 above, while in ionic oxides without moments most lines were about 1 eV too high."}, "notes": ["The hole leaves the supercell charged. The screening part includes a correction of +0.20 eV for its periodic images, with the electrons' permittivity of 8.6 to 11.0 that our DFT code gives in PBEsol+U.", "Counted from the valence band's top, as the known error's measurements of such crystals are too, a shift tells as much of that top as of the atom's charge. Counted from the Fermi level, as most spectra are, the line would lie higher by up to that top's real distance from the conduction band. The top is r²SCAN's, whose error differs between kinds of state, so a small shift between two crystals with unlike tops may be the functional's.", "A positive shift is a higher binding energy than the reference's. The initial-state part is from the level's depth in the ground state, and the screening part is positive where the hole is screened less well than in the reference. Satellites, vibrations and surfaces are left out.", "The level's depth is from the crystal's own cell, and the screening part from two runs of the supercell with the same settings, with the hole and without. There the hole's atom is a species of its own, and the others may have softer PAW files.", "The reference was calculated at its measured structure.", "The remaining notes are on the crystal's structure and ground state.", "In our tests on oxides, the gap in r²SCAN with a U missed measured ones by 0.5 eV on average, and was about as often too wide as too narrow.", "r²SCAN+U can choose the wrong magnetic order, or give one to a crystal that really has none.", "With a U, an order of the d orbitals can distort a crystal far more than it really does."], "caution": "Some of these results are doubtful; see the notes after them.", "values": {"binding_energy_shift_eV": null, "counted_from": "the valence band's top", "reference_counted_from": "the Fermi level"}, "structure": {"cell": {"a": 10.06, "b": 5.773, "c": 12.056, "beta": 90.17}, "sites": [["Ba", "2a", 0, 0, 0], ["Ba", "4i", 0.3331, 0, 0.5701], ["Ba", "4i", 0.3337, 0, 0.2395], ["V", "2c", 0, 0, 0.5], ["V", "4i", 0.0019, 0, 0.2873], ["V", "4i", 0.3324, 0, 0.8689], ["O", "4i", 0.1545, 0, 0.3963], ["O", "4i", 0.1696, 0, 0.816], ["O", "4i", 0.3332, 0, 0.0091], ["O", "8j", 0.0761, 0.2268, 0.6016], ["O", "8j", 0.0861, 0.2554, 0.1839]], "relaxed_in": "r²SCAN+U (U = 1 eV on V)", "starting_structure": "a calculated one from the Materials Project"}, "ground_state": {"method": "r²SCAN+U", "program": "our DFT code", "energy_above_hull_meV_per_atom": 3, "magnetic_order": "ferromagnetic", "kind_of_order_is_decided_in_this_method": false}, "notes_on_the_results": {"notes": ["Without any hole, VASP's electrons ended with other moments, and so not in the crystal's own state. These numbers are that other state's, and aren't counted as this crystal's values.", "These are the figures that aren't counted. Ba1: 781.27 eV, which is 0.77 higher than in barium: −0.88 from the level's depth in the ground state, and +1.64 from the screening of the hole. Ba2: 780.42 eV, which is 0.08 lower than in barium: −1.55 from the level's depth in the ground state, and +1.47 from the screening of the hole. Ba3: 780.13 eV, which is 0.37 lower than in barium: −1.87 from the level's depth in the ground state, and +1.50 from the screening of the hole. Their mean over the atoms is 780.47 eV, which is 0.03 lower than in barium: −1.54 from the level's depth in the ground state, and +1.51 from the screening of the hole.", "The spins were started in the crystal's ferromagnetic order, but without its U. The reference, barium, is calculated with no moments allowed, so any shift includes what the moments themselves do.", "The remaining notes are on the crystal's structure and ground state.", "The crystal's structure is within 0.1 Å of space group P-3m1.", "The crystal's relaxation began in space group P-3m1 with 24 atoms in the primitive cell, and didn't keep that symmetry.", "The lowest calculated mixture of competing phases rests on the fitted energy of V, with which that metal's compounds are usually off by 0.1 eV for each of its atoms, and seldom by over 0.3. Alloys and other metal-rich compounds of V are left out in r²SCAN+U, and one of them might lower the mixture.", "The magnetic order is undecided, since the lowest states are too close to rank with confidence."]}, "run_times": {"this_property": ["Our DFT code, PBEsol+U DFPT permittivity and Born charges with their ground state (24 atoms, 96 k-points, 256-point k-mesh for the field's response in a reduced basis, spin-polarised): 13 min on 32 vCPUs (AMD EPYC).", "pydefect, image-charge correction: 2 s on 4 vCPUs (Intel Xeon).", "Its runs, timed or not, include those on its reference."]}}